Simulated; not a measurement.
{"material": "amorphous Nb₁O₁.₈₂N₀.₄₅ on monolayer MoSe₂", "family": "amorphous insulators on monolayer channels", "design": {"channel": "MoSe2", "host": "Nb", "guest": null, "share": 0.1, "nitrogen": 0.2}, "what": "one periodic stack of amorphous Nb₁O₁.₈₂N₀.₄₅ and monolayer MoSe₂, with two interfaces", "formula": "Mo12Nb37H8N17O71Se24", "method": "A stack is periodic, with one perfect trigonal prismatic sheet of 12 formula units between the two faces of a film of the insulator. The film was melted and quenched alone by the learned potential PET-MAD, with every mass set to 25 u, and four hydrogens on each face, which extra anions balance (two H₂O in an oxide). Restraints kept it within 21 Å, the anions apart, and each hydrogen on an anion near its face. That potential, with D3's dispersion, laid the sheet on the film and set the stack's height. Then r²SCAN+rVV10 relaxed its atoms for up to about eight steps at Γ, and r²SCAN at one other k-point lined up the sheet and the film's middle by the potentials at their atoms. The insulator's edges are medians over 6 cells of the glass alone, which PET-MAD quenched and r²SCAN relaxed. They are from PBE0 with 1/ε∞ of exact exchange, in one snapshot of PET-MAD's zero-point and 300 K vibrations. The sheet is cut from the 2H crystal, as r²SCAN+rVV10 relaxes that. Its edges are the free sheet's in HSE06, each moved as spin–orbit coupling moves r²SCAN's. The code is our DFT code, but for the crystal, the spin–orbit shifts and the glass's ε∞, which are VASP's.", "check_against_measurements": {"summary": "This method failed its check, against 20 barriers for holes by photoemission on MoS₂ and WS₂ of one or more layers. A change of insulator was 1.31 eV off (root mean square), where 0.5 was allowed and predicting no change gives 1.28. The values were 1.0 eV off, and the worst, one each of TiO₂ and ZnO, 2.5 eV. Three changes of channel on silica were 0.95 eV off, against 0.57. Six conduction edges by internal photoemission were from 0.4 eV too low to 1.4 eV too high. These figures are from before hydrogen was tethered to the anions in the melt. The channel's gap, which the barrier for electrons subtracts, is unchecked, as are the density, the permittivity and the bonds.", "properties": {}}, "caveats": ["The barriers rest on the dipoles of the film's faces, which the potential and the assumed amount of hydrogen set, and the standard errors leave that out. The potential feels no long-range field, and nothing keeps a film unpolarised. So a stack's barriers are for the film's middle, between faces whose own can differ by 2 eV. An insulator that is grown on a sheet may meet it quite differently, and its screening of the sheet's gap isn't included.", "A stack has a gap if r²SCAN gives it over 0.3 eV at its one k-point. The others are averaged in, and the mean is unsound if they are the majority.", "By our own rule, a cell is partly crystallised if its cations' strongest Bragg peak is over half a perfect crystal's. Glassy ones have 0.15 to 0.4 of it, and some lie between.", "The hybrid's gaps of these glasses can miss those of real films by about 2 eV either way. Silica's is 9.9 eV against a measured 8.9 (Afanas'ev and Stesmans, 2000).", "The quick quench leaves defects in some films, such as molecules of water, or silicon with under four anions."], "this_stack": {"electron_barrier_ev": -0.9, "hole_barrier_ev": 2.845, "r2scan_gap_at_one_k_point_ev": 0.673}, "mean_of_all_stacks": {"electron_barrier_ev": -0.264, "hole_barrier_ev": 2.208, "percent_with_a_gap": 93.75}, "partly_crystallised": false, "strongest_bragg_peak_of_the_cations": 0.226, "closest_pair_across_without_hydrogen": {"atoms": "Se–O", "angstrom": 2.93}, "hydrogens_on_no_anion": 0, "oxygens_with_two_or_more_hydrogens": 2, "quench_ps": 14.1, "structure_from_learned_potential": {"lattice_angstrom": [[11.46, 0.0, 0.0], [-5.73, 9.924, 0.0], [0.0, 0.0, 25.168]], "sites_fractional": [["Mo", 0.161, 0.6719, 0.0634], ["Se", 0.8284, 0.341, 0.9966], ["Se", 0.8279, 0.3389, 0.1282], ["Mo", 0.3276, 0.0058, 0.0616], ["Se", 0.9957, 0.6709, 0.998], ["Se", 0.9945, 0.6738, 0.1289], ["Mo", 0.1608, 0.1718, 0.0608], ["Se", 0.8287, 0.8402, 0.9958], ["Se", 0.8272, 0.8396, 0.127], ["Mo", 0.3269, 0.5054, 0.0609], ["Se", 0.994, 0.1733, 0.9954], ["Se", 0.9946, 0.1718, 0.1271], ["Mo", 0.4937, 0.8419, 0.0602], ["Se", 0.1603, 0.5067, 0.9961], ["Se", 0.1624, 0.5046, 0.1283], ["Mo", 0.4946, 0.3397, 0.0617], ["Se", 0.1609, 0.0043, 0.9953], ["Se", 0.1617, 0.0063, 0.1272], ["Mo", 0.6617, 0.6734, 0.0609], ["Se", 0.3282, 0.339, 0.9953], ["Se", 0.3263, 0.3385, 0.1263], ["Mo", 0.8274, 0.0065, 0.0612], ["Se", 0.4942, 0.6733, 0.9948], ["Se", 0.4943, 0.6768, 0.1238], ["Mo", 0.6611, 0.1733, 0.0617], ["Se", 0.3235, 0.8367, 0.9965], ["Se", 0.3291, 0.8411, 0.1279], ["Mo", 0.8281, 0.5063, 0.0631], ["Se", 0.4946, 0.1731, 0.9961], ["Se", 0.4941, 0.173, 0.1276], ["Mo", 0.995, 0.8391, 0.062], ["Se", 0.6625, 0.5058, 0.9961], ["Se", 0.6599, 0.5074, 0.1277], ["Mo", 0.9948, 0.3395, 0.0621], ["Se", 0.6607, 0.0075, 0.9953], ["Se", 0.6604, 0.0062, 0.127], ["Nb", 0.9275, 0.4669, 0.5396], ["N", 0.8866, 0.2154, 0.3648], ["O", 0.0582, 0.3979, 0.5583], ["O", 0.4674, 0.5383, 0.2186], ["O", 0.6253, 0.4044, 0.7447], ["O", 0.9587, 0.2025, 0.7879], ["O", 0.2384, 0.6047, 0.6546], ["Nb", 0.9302, 0.9474, 0.4371], ["Nb", 0.6307, 0.5469, 0.7101], ["O", 0.5886, 0.2754, 0.5025], ["Nb", 0.2505, 0.2774, 0.4459], ["Nb", 0.2563, 0.477, 0.6945], ["Nb", 0.687, 0.6876, 0.3432], ["N", 0.0634, 0.6217, 0.5728], ["O", 0.0651, 0.1622, 0.316], ["O", 0.958, 0.4817, 0.7038], ["N", 0.7684, 0.9564, 0.8109], ["O", 0.95, 0.5855, 0.2748], ["N", 0.791, 0.4223, 0.374], ["Nb", 0.2438, 0.6706, 0.7972], ["Nb", 0.2007, 0.8742, 0.4205], ["O", 0.1371, 0.1191, 0.7648], ["N", 0.5991, 0.4947, 0.3159], ["O", 0.1457, 0.3875, 0.425], ["Nb", 0.2794, 0.1296, 0.8112], ["O", 0.0578, 0.1264, 0.4302], ["O", 0.5896, 0.0712, 0.8063], ["O", 0.2365, 0.2164, 0.867], ["Nb", 0.5878, 0.2239, 0.7733], ["N", 0.4896, 0.2395, 0.3748], ["O", 0.7806, 0.7895, 0.2753], ["O", 0.2951, 0.162, 0.6323], ["Nb", 0.9042, 0.9618, 0.2974], ["N", 0.786, 0.3263, 0.5916], ["O", 0.8121, 0.6528, 0.6997], ["O", 0.8037, 0.1705, 0.8923], ["O", 0.0408, 0.4766, 0.3691], ["O", 0.5765, 0.826, 0.4832], ["Nb", 0.8516, 0.3153, 0.4175], ["Nb", 0.4936, 0.1655, 0.4403], ["O", 0.3078, 0.4747, 0.5982], ["O", 0.9145, 0.6311, 0.7891], ["N", 0.2052, 0.5051, 0.7624], ["Nb", 0.2298, 0.1157, 0.3088], ["N", 0.8405, 0.9054, 0.3692], ["N", 0.159, 0.7499, 0.7564], ["O", 0.0526, 0.8851, 0.4479], ["Nb", 0.9629, 0.1973, 0.5339], ["Nb", 0.4021, 0.1065, 0.6659], ["N", 0.3284, 0.1713, 0.4765], ["O", 0.6025, 0.6859, 0.6505], ["O", 0.6176, 0.4644, 0.6318], ["O", 0.7862, 0.5128, 0.537], ["Nb", 0.1773, 0.8189, 0.5992], ["O", 0.8683, 0.2624, 0.4926], ["O", 0.0532, 0.7684, 0.6548], ["O", 0.8539, 0.6794, 0.36], ["O", 0.3815, 0.8567, 0.297], ["O", 0.3932, 0.4482, 0.4629], ["N", 0.5577, 0.6332, 0.5406], ["O", 0.2159, 0.0147, 0.3685], ["N", 0.1494, 0.7258, 0.374], ["O", 0.1395, 0.6718, 0.8578], ["O", 0.3527, 0.6588, 0.4065], ["O", 0.4214, 0.4685, 0.6896], ["O", 0.5927, 0.1671, 0.6963], ["O", 0.6086, 0.6512, 0.7656], ["N", 0.15, 0.2154, 0.5298], ["Nb", 0.488, 0.5179, 0.5991], ["O", 0.3921, 0.9778, 0.4348], ["O", 0.6304, 0.9698, 0.6179], ["O", 0.8603, 0.0152, 0.4975], ["O", 0.5274, 0.6728, 0.3124], ["O", 0.6708, 0.1827, 0.4254], ["N", 0.4319, 0.7643, 0.813], ["O", 0.3145, 0.9267, 0.6545], ["O", 0.5304, 0.1676, 0.6049], ["O", 0.4428, 0.3454, 0.5627], ["Nb", 0.1691, 0.5973, 0.4284], ["O", 0.3442, 0.0697, 0.2721], ["O", 0.2841, 0.5907, 0.5021], ["Nb", 0.5954, 0.8078, 0.7828], ["Nb", 0.4248, 0.4794, 0.2891], ["Nb", 0.2224, 0.5848, 0.5738], ["O", 0.6924, 0.2497, 0.2821], ["Nb", 0.0568, 0.7727, 0.8319], ["Nb", 0.9507, 0.3166, 0.7296], ["Nb", 0.4614, 0.6418, 0.459], ["O", 0.9764, 0.4957, 0.4633], ["O", 0.0924, 0.3174, 0.6848], ["Nb", 0.2712, 0.1638, 0.5511], ["O", 0.0033, 0.3424, 0.2765], ["Nb", 0.9433, 0.0078, 0.7682], ["O", 0.5875, 0.8657, 0.7151], ["Nb", 0.8356, 0.2119, 0.292], ["O", 0.338, 0.2932, 0.2729], ["O", 0.9539, 0.7629, 0.893], ["N", 0.8216, 0.1831, 0.6911], ["O", 0.1856, 0.9608, 0.5595], ["O", 0.2581, 0.47, 0.3131], ["Nb", 0.7062, 0.1609, 0.6331], ["Nb", 0.7769, 0.1333, 0.8257], ["O", 0.9582, 0.8721, 0.7954], ["Nb", 0.6369, 0.3588, 0.5688], ["Nb", 0.6342, 0.3474, 0.3308], ["Nb", 0.7042, 0.8751, 0.6551], ["Nb", 0.9577, 0.598, 0.3429], ["O", 0.8724, 0.1448, 0.5941], ["Nb", 0.7117, 0.8154, 0.525], ["O", 0.8596, 0.9438, 0.7009], ["O", 0.3866, 0.1358, 0.7403], ["Nb", 0.9856, 0.6525, 0.719], ["O", 0.2666, 0.2811, 0.3711], ["O", 0.7962, 0.8702, 0.5919], ["O", 0.7888, 0.2969, 0.7836], ["O", 0.3137, 0.7777, 0.5761], ["O", 0.4823, 0.232, 0.8272], ["Nb", 0.1081, 0.3327, 0.3489], ["O", 0.5974, 0.6567, 0.4113], ["O", 0.069, 0.9725, 0.2747], ["O", 0.8142, 0.0487, 0.2638], ["O", 0.8105, 0.7768, 0.4802], ["O", 0.4381, 0.9839, 0.8999], ["N", 0.2124, 0.9599, 0.8354], ["O", 0.1901, 0.7442, 0.4723], ["H", 0.3612, 0.9951, 0.2794], ["H", 0.4483, 0.8298, 0.3016], ["H", 0.3048, 0.7916, 0.3174], ["H", 0.5304, 0.6339, 0.2158], ["H", 0.4923, 0.0074, 0.8679], ["H", 0.3513, 0.966, 0.8865], ["H", 0.8923, 0.7968, 0.8938], ["H", 0.2223, 0.2917, 0.8623]]}, "structure_after_r2scan": {"lattice_angstrom": [[11.46, 0.0, 0.0], [-5.73, 9.924, 0.0], [0.0, 0.0, 25.168]], "sites_fractional": [["Mo", 0.1533, 0.6691, 0.0673], ["Se", 0.8205, 0.3378, 0.0003], ["Se", 0.8195, 0.3353, 0.1328], ["Mo", 0.3196, 0.0034, 0.0654], ["Se", 0.9872, 0.6674, 0.0015], ["Se", 0.9869, 0.6711, 0.133], ["Mo", 0.1512, 0.1682, 0.0646], ["Se", 0.8202, 0.8368, 0.9998], ["Se", 0.8203, 0.8373, 0.1313], ["Mo", 0.3187, 0.5031, 0.0654], ["Se", 0.9851, 0.1711, 0.9992], ["Se", 0.986, 0.1687, 0.1317], ["Mo", 0.4868, 0.8402, 0.0648], ["Se", 0.152, 0.5034, 0.0], ["Se", 0.1539, 0.5022, 0.133], ["Mo", 0.4866, 0.3372, 0.0655], ["Se", 0.1536, 0.0028, 0.9987], ["Se", 0.1536, 0.0041, 0.1314], ["Mo", 0.6536, 0.6697, 0.0654], ["Se", 0.3195, 0.337, 0.9993], ["Se", 0.3167, 0.3333, 0.1301], ["Mo", 0.8193, 0.0038, 0.0653], ["Se", 0.4864, 0.6711, 0.9994], ["Se", 0.4872, 0.6742, 0.1294], ["Mo", 0.6535, 0.1703, 0.0656], ["Se", 0.3163, 0.8343, 0.0], ["Se", 0.3208, 0.8384, 0.1321], ["Mo", 0.8198, 0.5029, 0.0671], ["Se", 0.487, 0.1705, 0.9995], ["Se", 0.4866, 0.1706, 0.1314], ["Mo", 0.9878, 0.837, 0.0658], ["Se", 0.655, 0.5033, 0.9999], ["Se", 0.652, 0.5034, 0.1323], ["Mo", 0.9867, 0.337, 0.0663], ["Se", 0.6536, 0.0053, 0.9988], ["Se", 0.6535, 0.0043, 0.1316], ["Nb", 0.9294, 0.4769, 0.5391], ["N", 0.887, 0.208, 0.3658], ["O", 0.0639, 0.41, 0.5569], ["O", 0.4267, 0.4978, 0.226], ["O", 0.6274, 0.4074, 0.7417], ["O", 0.9645, 0.207, 0.7841], ["O", 0.2419, 0.613, 0.6525], ["Nb", 0.9462, 0.9669, 0.4327], ["Nb", 0.6377, 0.5536, 0.7081], ["O", 0.5925, 0.2757, 0.503], ["Nb", 0.2659, 0.2908, 0.4467], ["Nb", 0.2623, 0.4849, 0.6919], ["Nb", 0.6746, 0.6748, 0.3415], ["N", 0.0657, 0.6327, 0.5721], ["O", 0.0674, 0.1488, 0.3137], ["O", 0.9655, 0.49, 0.7038], ["N", 0.7787, 0.9597, 0.808], ["O", 0.9322, 0.5628, 0.2747], ["N", 0.7846, 0.4162, 0.3766], ["Nb", 0.2511, 0.6804, 0.7969], ["Nb", 0.2008, 0.87, 0.4148], ["O", 0.1465, 0.1268, 0.7667], ["N", 0.5901, 0.4843, 0.3186], ["O", 0.1383, 0.3896, 0.429], ["Nb", 0.2888, 0.1371, 0.8123], ["O", 0.0752, 0.1472, 0.4166], ["O", 0.5979, 0.0746, 0.8035], ["O", 0.2553, 0.2232, 0.8695], ["Nb", 0.5985, 0.2297, 0.7727], ["N", 0.4835, 0.2335, 0.3781], ["O", 0.7529, 0.7802, 0.2768], ["O", 0.3043, 0.1717, 0.6325], ["Nb", 0.8923, 0.954, 0.2937], ["N", 0.7929, 0.3355, 0.5914], ["O", 0.8187, 0.66, 0.6994], ["O", 0.8116, 0.175, 0.8902], ["O", 0.0291, 0.4654, 0.3693], ["O", 0.5841, 0.839, 0.4809], ["Nb", 0.8556, 0.3155, 0.4178], ["Nb", 0.4995, 0.1618, 0.4413], ["O", 0.3172, 0.4886, 0.596], ["O", 0.9213, 0.6334, 0.7898], ["N", 0.2108, 0.5148, 0.7594], ["Nb", 0.2189, 0.0776, 0.2926], ["N", 0.8502, 0.909, 0.3675], ["N", 0.169, 0.759, 0.7548], ["O", 0.0693, 0.9047, 0.4436], ["Nb", 0.9731, 0.2127, 0.5333], ["Nb", 0.4061, 0.1118, 0.6672], ["N", 0.334, 0.177, 0.4777], ["O", 0.6181, 0.6961, 0.6478], ["O", 0.624, 0.4725, 0.6303], ["O", 0.7859, 0.5171, 0.5351], ["Nb", 0.1783, 0.8271, 0.5994], ["O", 0.8672, 0.2679, 0.4936], ["O", 0.0592, 0.7796, 0.6559], ["O", 0.8435, 0.6697, 0.3563], ["O", 0.3768, 0.8233, 0.2896], ["O", 0.4015, 0.4583, 0.4662], ["N", 0.5736, 0.6482, 0.5391], ["O", 0.2149, 0.0042, 0.3575], ["N", 0.1431, 0.7168, 0.369], ["O", 0.1469, 0.6795, 0.8567], ["O", 0.3497, 0.6552, 0.4053], ["O", 0.4299, 0.481, 0.6861], ["O", 0.5966, 0.171, 0.696], ["O", 0.6102, 0.6541, 0.7637], ["N", 0.1568, 0.2241, 0.5258], ["Nb", 0.4962, 0.5295, 0.5971], ["O", 0.389, 0.975, 0.4312], ["O", 0.6411, 0.9771, 0.6154], ["O", 0.8776, 0.0336, 0.4926], ["O", 0.4981, 0.641, 0.3184], ["O", 0.6732, 0.1767, 0.4246], ["N", 0.4401, 0.775, 0.8101], ["O", 0.3212, 0.933, 0.6534], ["O", 0.5369, 0.1753, 0.6049], ["O", 0.4488, 0.3543, 0.5622], ["Nb", 0.166, 0.5905, 0.4251], ["O", 0.3179, 0.0162, 0.2563], ["O", 0.2904, 0.5993, 0.5019], ["Nb", 0.6036, 0.8137, 0.7799], ["Nb", 0.3966, 0.4538, 0.2973], ["Nb", 0.2279, 0.597, 0.5726], ["O", 0.673, 0.2394, 0.2827], ["Nb", 0.0595, 0.7791, 0.834], ["Nb", 0.9601, 0.3243, 0.7277], ["Nb", 0.4673, 0.6538, 0.4597], ["O", 0.9766, 0.4999, 0.4627], ["O", 0.0995, 0.3246, 0.6816], ["Nb", 0.2753, 0.1697, 0.5509], ["O", 0.9788, 0.3267, 0.2704], ["Nb", 0.9529, 0.0121, 0.7662], ["O", 0.6014, 0.8725, 0.7119], ["Nb", 0.8212, 0.2068, 0.2941], ["O", 0.3363, 0.2626, 0.2788], ["O", 0.9597, 0.773, 0.8927], ["N", 0.8255, 0.1917, 0.6894], ["O", 0.1849, 0.9686, 0.5595], ["O", 0.2242, 0.4464, 0.3082], ["Nb", 0.7111, 0.1672, 0.6317], ["Nb", 0.7852, 0.1381, 0.8239], ["O", 0.9701, 0.873, 0.7877], ["Nb", 0.6389, 0.3624, 0.5687], ["Nb", 0.6273, 0.3406, 0.3329], ["Nb", 0.72, 0.8865, 0.6517], ["Nb", 0.9486, 0.5882, 0.342], ["O", 0.8828, 0.1529, 0.593], ["Nb", 0.7252, 0.8309, 0.5202], ["O", 0.8762, 0.9605, 0.6969], ["O", 0.3907, 0.1374, 0.7414], ["Nb", 0.9931, 0.6607, 0.7205], ["O", 0.2886, 0.324, 0.3719], ["O", 0.8088, 0.8806, 0.5874], ["O", 0.7964, 0.3039, 0.7834], ["O", 0.3163, 0.7881, 0.5741], ["O", 0.4939, 0.2386, 0.8267], ["Nb", 0.0985, 0.3065, 0.3525], ["O", 0.6006, 0.6644, 0.4125], ["O", 0.0442, 0.9524, 0.2626], ["O", 0.7982, 0.0416, 0.2674], ["O", 0.8228, 0.7937, 0.4746], ["O", 0.4463, 0.9841, 0.9], ["N", 0.2142, 0.9643, 0.8359], ["O", 0.1891, 0.7425, 0.4674], ["H", 0.3509, 0.9528, 0.2654], ["H", 0.4465, 0.8037, 0.3001], ["H", 0.2993, 0.7595, 0.3101], ["H", 0.4545, 0.5857, 0.2101], ["H", 0.4939, 0.0071, 0.8664], ["H", 0.3579, 0.9685, 0.8902], ["H", 0.922, 0.8078, 0.9184], ["H", 0.301, 0.2982, 0.8936]]}, "definitions": "The barrier for holes is the channel's valence edge less the insulator's, and that for electrons is the insulator's conduction edge less the channel's. By our own rule, the glass's valence edge passes over one filled level for every 20 anions, which in oxides usually puts it 0.2 to 0.7 eV under the highest, and with nitrogen can put it further. Its conduction edge passes over up to as many empty levels that are spread over fewer than ten atoms.", "run_times": ["r²SCAN and HSE06 on the channel in our DFT code, 2 runs (3 to 12 atoms): 10 to 58 s each on 16 vCPUs (AMD EPYC).", "melt, quench and vibrations of the glass with PET-MAD, 6 runs (101 atoms): 862 to 1,415 s each on 4 vCPUs (AMD EPYC, Intel Xeon).", "r²SCAN relaxation of the glass in our DFT code, 6 runs (101 atoms): 266 to 658 s each on 16 vCPUs (AMD EPYC).", "levels of the glass in our DFT code, once with HSE06 and twice with dielectric-dependent PBE0, 6 runs (101 atoms): 251 to 495 s each on 16 vCPUs (AMD EPYC, Intel Xeon).", "melt and quench of the film with PET-MAD, 16 runs (133 atoms): 826 to 2,323 s each on 4 vCPUs (AMD EPYC, Intel Xeon).", "relaxation of the sheet on the film with PET-MAD and D3, 16 runs (169 atoms): 277 to 820 s each on 4 vCPUs (AMD EPYC, Intel Xeon).", "r²SCAN+rVV10 relaxation of the stack in our DFT code, 16 runs (169 atoms): 82 to 220 s each on 16 vCPUs (AMD EPYC)."]}